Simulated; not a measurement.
{"formula": "ZnAl2Te2Se2", "space_group": "P1", "property": "electronic permittivity and Born charges", "method": {"name": "HSE06 perturbation theory, with the ions held, on the structure from r²SCAN+rVV10", "program": "dft", "known_error": "In our tests of HSE06 on 19 crystals without moments, the electronic permittivity was typically 2% from the measured one, and at worst 35% too low."}, "notes": ["The indices and the reflectance, at normal incidence, hold well below the gap and above the vibrations, and the polarisability is by Clausius and Mossotti's relation. A single permittivity is a mean over directions, and the single index and the reflectance follow from the mean electronic permittivity. The principal indices are listed lowest first, and the birefringence is their spread.", "Tensors have x along a and y in the plane of a and b, and a Born tensor is that of the atom at its site's listed position, with a row for each direction of the field. An element's sites are numbered in the structure's order.", "The structure's stability wasn't tested in HSE06.", "The values leave out spin–orbit coupling.", "The remaining notes are on the crystal's structure and ground state.", "The gap in r²SCAN+rVV10 is typically 20 to 30% too narrow, by our tests.", "With spin–orbit coupling a gap in r²SCAN+rVV10 is usually too narrow, so it needn't be nearer the real one than the gap without."], "values": {"electronic_permittivity": 6.43, "refractive_index": 2.54, "principal_refractive_indices": [2.512, 2.529, 2.567], "birefringence": 0.055, "reflectance_below_the_gap": 0.189, "electronic_polarisability_Å3_per_formula_unit": 29.1, "electronic_permittivity_tensor": [[6.32, -0.01, 0.03], [-0.01, 6.45, -0.09], [0.03, -0.09, 6.53]], "born_charges_e": [{"site": "Zn", "mean": 2.08, "tensor": [[2.17, 0.26, 0.01], [-0.27, 2.21, -0.02], [-0.09, 0.01, 1.86]]}, {"site": "Al1", "mean": 2.48, "tensor": [[2.53, -0.45, 0.01], [0.46, 2.59, -0.03], [0.13, 0.04, 2.34]]}, {"site": "Al2", "mean": 2.49, "tensor": [[2.28, 0.06, -0.01], [-0.07, 2.24, 0.02], [0, 0.02, 2.94]]}, {"site": "Te1", "mean": -1.5, "tensor": [[-1.59, 0.45, -0.36], [0.38, -1.42, -0.38], [-0.39, -0.47, -1.49]]}, {"site": "Te2", "mean": -1.53, "tensor": [[-1.42, -0.39, 0.23], [-0.43, -1.64, -0.42], [0.33, -0.4, -1.54]]}, {"site": "Se1", "mean": -2.0, "tensor": [[-1.9, -0.36, -0.45], [-0.48, -2.06, 0.51], [-0.41, 0.47, -2.04]]}, {"site": "Se2", "mean": -2.01, "tensor": [[-2.05, 0.43, 0.56], [0.42, -1.91, 0.32], [0.44, 0.33, -2.06]]}]}, "structure": {"cell": {"a": 5.733, "b": 5.808, "c": 6.93, "alpha": 113.56, "beta": 114.03, "gamma": 90.07}, "sites": [["Zn", "1a", 0, 0, 0], ["Al", "1a", 0.502, 0.4652, 0.0053], ["Al", "1a", 0.726, 0.2356, 0.5032], ["Te", "1a", 0.1307, 0.6093, 0.7305], ["Te", "1a", 0.8967, 0.8536, 0.275], ["Se", "1a", 0.3724, 0.3689, 0.259], ["Se", "1a", 0.6094, 0.1067, 0.7481]], "relaxed_in": "r²SCAN+rVV10", "starting_structure": "a calculated one from the Open Quantum Materials Database"}, "ground_state": {"method": "r²SCAN+rVV10", "program": "dft", "energy_above_hull_meV_per_atom": 17, "magnetic_order": "none"}, "run_times": {"this_property": ["HSE06 single point (7 atoms, 3×3×3 k-mesh): 13 s on 16 vCPUs (AMD EPYC).", "HSE06 DFPT permittivity and Born charges with their ground state (7 atoms, 3×3×3 k-mesh, further k-points of its own for the field's response): 3.4 min on 16 vCPUs (AMD EPYC).", "Together these used 58 vCPU-minutes."]}}